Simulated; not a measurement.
{"formula": "Ca2CuN", "space_group": "Cmcm", "property": "optical response and colour of a metal", "method": {"name": "r²SCAN", "program": "dft", "known_error": "In our tests on 21 metals, its reflectance near 633 nm missed the measured one by 4 percentage points in the median, but by 19 to 28 in copper, TiN and AuAl₂, and in an earlier test by 38 in VN."}, "notes": ["The spectrum is that of independent particles, without local fields or spin–orbit coupling. The free electrons' damping isn't calculated, but taken as 0.1 eV. The transitions between bands are smeared by 0.1 eV, and their lifetimes, which would smooth peaks and dips, are left out.", "A reflectance is a flat surface's at normal incidence, and the colour is that of its mirror reflection in daylight. They and ε are means over polarisations. The film is free-standing and has that mean ε, and the sunlight is AM1.5G. The sphere is far smaller than the wavelength, and a value for a range is a mean over photon energy. The dip is the lowest clear local minimum from 390 to 750 nm, and its place is only rough.", "r²SCAN puts the filled d bands of Cu too high, so any transitions from them begin too low, in a true metal by some tenths of an eV.", "The lowest plasmon is taken as the first energy at which ε₁ rises through zero with an ε₂ under 2, or under 5 if that zero is sharp. The strongest peak of energy loss can lie far higher."], "caution": "The crystal's structure or ground state is in some doubt; see the notes after the results.", "values": {"unscreened_plasma_energy_of_free_electrons_eV": 2.5, "least_unscreened_plasma_energy_over_polarisations_eV": 0.27, "polarisation_of_plasmon_and_onset": "along a", "lowest_plasmon_eV": 1.08, "interband_onset_eV": null, "width_of_clear_window_above_plasmon_eV": 0.0, "reflectance_percent": {"450 nm": 42, "550 nm": 39, "633 nm": 46, "650 nm": 48}, "permittivity_at_633_nm": {"ε1": 1.3, "ε2": 10}, "dip_in_reflectance": {"wavelength_nm": 540, "reflectance_percent": 39}, "interband_ε2": {"0.5 eV": 0.76, "0.75 eV": 0.32, "1 eV": 7.1, "1.25 eV": 21, "1.5 eV": 13, "2 eV": 9.5, "3 eV": 6.2, "5 eV": 3.6}, "colour_CIELAB": {"L*": 70, "a*": 4, "b*": -1, "C*": 4}, "sunlight_absorbed_by_an_opaque_piece_percent": 55, "daylight_through_a_10_nm_film_percent": 42, "width_of_hyperbolic_range_eV": 0.72, "absorption_of_a_small_sphere_in_water_um2_per_um3": {"400 to 700 nm": 26, "700 to 1350 nm": 6.5}, "mean_interband_ε2_from_800_to_2500_nm": 9.0}, "structure": {"cell": {"a": 3.561, "b": 18.052, "c": 4.752}, "sites": [["Ca", "4c", 0, 0.1026, 0.25], ["Ca", "4c", 0, 0.2837, 0.25], ["Cu", "4c", 0, 0.4724, 0.25], ["N", "4c", 0, 0.6912, 0.25]], "relaxed_in": "r²SCAN", "starting_structure": "a calculated one from the Alexandria database"}, "ground_state": {"method": "r²SCAN", "program": "dft", "energy_above_hull_meV_per_atom": 117, "magnetic_order": "none"}, "notes_on_the_results": {"notes": ["The free electrons' plasma energy is 2.50 eV (3.4 along a, 0.3 along b and 2.6 along c). The plasmon is given for light polarised along a, where the crystal conducts best. With the transitions between bands, the lowest plasmon lies at 1.08 eV, where that polarisation's ε₁ rises through zero and ε₂, with the free electrons' part, is 2.0. With such a loss a zero counts only if its width is under a fifth of its energy, and this one's width is 0.14 eV, which depends on the assumed damping. By axis, the lowest plasmons are: 1.08 eV along a, none under 8 eV (a zero at 3.25 eV is too damped) along b and 0.54 eV along c.", "Up to 8 eV, the mean ε₂ of the transitions between bands has a local peak of 21 at 1.2 eV. For light polarised along a, the ε₂ of the transitions between bands is already over 1 at 0.3 eV, the lowest energy that is looked at, so no onset is given. But it falls under 1 higher up. Counting only energies below 5 eV, it stays there longest from 0.57 eV, and that stretch ends at 1.07 eV. It is over 1 at the plasmon, so no clear window, in which it would stay under 1, opens there.", "At 633 nm, by axis, ε is 0.83 + 9.2i along a, 8.5 + 14i along b and −5.4 + 7.1i along c. Depending on the polarisation, it reflects 39% along a, 42% along b and 58% along c, a contrast of 19 points.", "Between 0.5 and 5 eV, a small sphere of it in water absorbs with its most prominent peak at 4.36 eV, where its cross-section for each volume is 75 μm² per μm³ and ε is −1.6 + 3.6i for the polarisation that absorbs most. The sphere's plasmon needs ε₁ near −3.5 and a small ε₂.", "From 0.3 eV, the lowest energy that is looked at, to 1.02 eV the crystal is hyperbolic: ε₁ is negative for one polarisation and positive for another, and in both larger in size than ε₂. The loss matters least at 0.68 eV, where ε is −21 + 4.2i along a, 13 + 0.42i along b and 12 + 2.2i along c. Its upper end is set by the negative ε₁, and just beyond it ε is −1.7 + 1.7i along a.", "The remaining notes are on the crystal's structure and ground state.", "The ground state's bands, in r²SCAN, touch or overlap only slightly, and that functional can close a real gap."]}, "run_times": {"this_property": ["r²SCAN single point with independent-particle optics (8 atoms, 400 k-points, 110 bands, k·p interpolation between the k-points): 2.7 min on 4 vCPUs (Intel Xeon)."]}}